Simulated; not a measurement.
{"step": "Al(CH3)2* → Al(CH3)* + CH3*", "face": "Mo(111)", "about": "Part of a network of reactions for the thermal atomic layer deposition of Mo on itself. The slab was cut from the crystal at rev-vdW-DF2's lattice (a = 3.149 Å), and is 9.7 Å thick, with its lowest 50% of atoms held. In rev-vdW-DF2 its surface energy is 8% above that of the lowest face that was tried, (110). In rev-vdW-DF2's tests of this slab with Cl, CO and an adatom, a finer k-mesh than the energies' moved an energy of adsorption by up to 0.03 eV (1.5%), a wider cell (where the site was the same) by 0.010 eV (0.6%), and more held layers by 0.06 eV (3.7%), where the percentages are of those energies' mean size.", "method": "Plane-wave PAW DFT in our DFT code. rev-vdW-DF2 made the structures and vibrations, from starts that learned potentials proposed, and r²SCAN+rVV10, optB88-vdW and RPBE are single points on those structures. optB88-vdW is close kin to rev-vdW-DF2, so their agreement shows little, and RPBE has no dispersion, so it binds large fragments too weakly. A star marks what is adsorbed. Each fragment is alone in its cell on a clean face, where a film that grows is crowded and rough. Energies are electronic, with no zero-point energy unless they say so. The slab is Mo84, with its lowest 42 atoms held, in a cell of 1.20 nm² by 27.5 Å, with a dipole correction. Its k-mesh is 2×2 shifted for structures and 3×3 shifted for energies, which are extrapolated from a Gaussian smearing of 0.2 eV. Each energy had a search for lower electronic states. rev-vdW-DF2's also tested for a magnet, and the other methods have spin only where it found one. Wavenumbers are with the slab held still, so by the reduced mass the stretch of a bond to one of its atoms is too low, by up to about half where that atom is much the lighter. Reactants and products are each at their lowest found, and apart, from runs that aren't among those timed here. Atoms count as bonded within 1.22 times the sum of their covalent radii plus 0.1 Å, and hollows of different stacking aren't told apart.", "search": "The learned potential PET-MAD began 18 scans and 40 guesses with the bonds half made, and refined the lowest, which it also tried at 24 other places. Another learned potential climbed from 32 copies of the lowest tops. DFT tried 4 of the lowest paths, and a lower one may exist. Moves between sites and conformers are taken to be faster than the step. One calculator jumped between all these structures, which is the likely cause of any warning on its trajectory's energy.", "known_errors": ["Against 15 barriers of small molecules on Ru, Rh, Ir and NiAl, derived from measurements (three are those of functionals that match molecular beams, one of them RPBE), the mean absolute error was 0.41 eV (46% of the mean size) in rev-vdW-DF2, 0.50 (55%) in r²SCAN+rVV10, 0.35 (39%) in optB88-vdW and 0.16 (18%) in RPBE. On average rev-vdW-DF2 put the 7 from the gas 0.56 eV (77%) too low, the 5 splittings on the surface 0.29 eV (31%) too low and the 3 recombinations 0.28 eV (22%) too high. In rev-vdW-DF2, 29 differences between them of over 0.2 eV (0.87 on average) were 58% off, and 86% had the right sign. So rev-vdW-DF2 missed our pass mark (0.2 eV and 25%, with differences under 50% off and 85% right in sign). RPBE met it. Trends between faces are barely tested. No measured case had a halogen, a precursor or a large ligand, or was on Mo or a silicide.", "In all 26 whole reactions that were checked against tabulated enthalpies (of metal halides, carbonyls and RuO₄), all four methods put the way from the gaseous precursor to the film too far uphill, by a mean 1.6 to 1.9 eV a molecule (47% to 57% of the mean size). Their spread doesn't show this error, and how it's shared among the steps is unknown.", "A random 162 steps were searched again on PET-MAD alone, about three times as hard and from another seed. In rev-vdW-DF2 its top was over 0.1 eV lower (about 14% of a typical barrier) in 24, and that much higher in 11. Only 10 of the lower ones were converged saddles that lead to the products, and those were at most 0.5 eV lower.", "As a test of the program alone, VASP made r²SCAN+rVV10 single points on the same structures for 1099 steps of smaller fragments without spin. Its barriers differed from our DFT code's by a mean 0.004 eV (0.6% of their mean size), and by at most 0.03."], "outcome": "The top is a saddle that was converged on DFT's forces, with a negative curvature along its mode. DFT relaxations from its two sides gave the structures before and after it. Those could stop at 0.05 eV/Å, so either may be a shelf and no true minimum.", "top_above_the_reactants_eV": {"rev-vdW-DF2": 0.37, "r²SCAN+rVV10": 0.36, "optB88-vdW": 0.39, "RPBE": 0.46, "range": "0.10 eV, 25% of their mean size (0.03 eV without RPBE)"}, "reaction_energy_eV": {"rev-vdW-DF2": -0.05, "r²SCAN+rVV10": -0.08, "optB88-vdW": -0.03, "RPBE": 0.02, "range": "0.10 eV, of values near zero (0.05 eV without RPBE)", "signs": "too near zero to tell"}, "rates": {"about": "By transition-state theory, at kT/h over the highest in free energy of the top and the two sides, with no tunnelling, diffusion or count of equivalent paths. Where two fragments meet, a constant is per site, and is to be multiplied by both coverages. The adsorbate's atoms vibrate harmonically on a rigid slab, with imaginary modes and those under 50 cm⁻¹ raised to that, which understates the entropy of what is loosely bound.", "°C": [200, 300, 400], "forward": {"rev-vdW-DF2_zero_point_change_to_the_top_eV": -0.03, "rev-vdW-DF2_prefactor_over_the_top_at_300_°C_per_s": "2.6e+12", "log10_rate_constant_per_s": {"rev-vdW-DF2": [8.7, 9.4, 9.8], "r²SCAN+rVV10": [8.8, 9.5, 9.9], "optB88-vdW": [8.5, 9.2, 9.7], "RPBE": [7.7, 8.6, 9.2], "range": [1.1, 0.9, 0.7], "range_without_RPBE": [0.3, 0.3, 0.2]}}, "backward": {"rev-vdW-DF2_zero_point_change_to_the_top_eV": 0.01, "rev-vdW-DF2_prefactor_over_the_top_at_300_°C_per_s": "2.0e+12", "log10_rate_constant_per_s": {"rev-vdW-DF2": [7.7, 8.5, 9.1], "r²SCAN+rVV10": [7.5, 8.3, 8.9], "optB88-vdW": [7.7, 8.5, 9.1], "RPBE": [7.4, 8.3, 8.9], "range": [0.3, 0.2, 0.2], "range_without_RPBE": [0.2, 0.2, 0.2]}}}, "in_rev-vdW-DF2": {"apart": {"Al(CH3)2*": "Al to 7 Mo; C to 1 Mo (×2)", "Al(CH3)*": "Al to 7 Mo; C to 1 Mo", "CH3*": "C to 3 Mo"}, "along_the_path": {"before": {"eV_against_the_top_on_the_structures_mesh": -0.38, "parting_Al1–C6_Å": 2.17, "bonded": "Al to 7 Mo; C to 1 Mo (×2)"}, "top": {"eV_against_the_top_on_the_structures_mesh": 0.0, "parting_Al1–C6_Å": 2.45, "bonded": "Al to 7 Mo; C to 1 Mo (×2)"}, "after": {"eV_against_the_top_on_the_structures_mesh": -0.08, "parting_Al1–C6_Å": 3.06, "bonded": "Al to 7 Mo; C to 1 Mo; C to 2 Mo"}}, "at_the_top": {"bonds_to_the_slab_Å": {"Al1–Mo(s)": [2.62, 2.69, 2.78, 2.79, 3.03, 3.05, 3.1], "C2–Mo(s)": [2.3], "C6–Mo(s)": [2.29]}, "own_bonds_Å": {"Al1–C2": 2.18, "C2–H3": 1.1, "C2–H4": 1.11, "C2–H5": 1.11, "Al1–C6": 2.45, "C6–H7": 1.12, "C6–H8": 1.11, "C6–H9": 1.1}, "bader_charge_e": -0.12, "bader_charges_e": {"Al1": 1.13, "C2": -0.7, "H3": 0.02, "H4": 0.01, "H5": 0.02, "C6": -0.59, "H7": -0.03, "H8": 0.01, "H9": 0.01}, "work_function_eV": {"clean": 4.27, "with_it": 3.92}, "d_band_centre_of_the_bonded_atoms_when_clean_eV": -0.17, "largest_move_of_a_slab_atom_Å": 0.17, "wavenumbers_cm-1": "94i 112 152 169 224 248 258 283 313 362 404 475 532 540 614 1159 1173 1314 1351 1362 1378 2744 2822 2832 2904 2944 2951", "structure_Å": "Al1 0.00 0.00 1.01; C2 1.69 -0.52 2.29; H3 2.40 0.24 2.68; H4 2.18 -1.52 2.25; H5 0.91 -0.66 3.06; C6 0.45 2.25 1.88; H7 1.55 2.41 1.80; H8 0.01 3.26 2.06; H9 0.30 1.69 2.82; Mo(s) -0.04 0.02 -1.61; Mo(s) -2.56 0.50 -0.66; Mo(s) 0.77 -2.41 -0.70; Mo(s) 1.63 1.94 -0.65; Mo(s) -0.93 2.44 0.07; Mo(s) 2.49 -0.52 0.13; Mo(s) -1.73 -1.95 0.02"}}, "run_times": ["a search for a fragment's poses with the learned potential PET-MAD (93 atoms): 916 s on 16 vCPUs (Intel Xeon).", "a search for a step's saddles with the learned potential PET-MAD (93 atoms): 683 s on 16 vCPUs (AMD EPYC).", "rev-vdW-DF2 search for a saddle and its ends in our DFT code, with the learned potential PET-MAD choosing the steps, 2 runs (93 atoms): 670 to 1,497 s each on 16 vCPUs (AMD EPYC).", "rev-vdW-DF2 relaxation of a slab in our DFT code (84 atoms): 71 s on 16 vCPUs (Intel Xeon).", "rev-vdW-DF2 single point on a slab in our DFT code, with a search for lower electronic states, 3 runs (84 to 93 atoms): 73 to 979 s each on 16 vCPUs (AMD EPYC, Intel Xeon).", "r²SCAN+rVV10 single point on a slab in our DFT code, with a search for lower electronic states, 2 runs (84 to 93 atoms): 220 to 249 s each on 16 vCPUs (AMD EPYC).", "optB88-vdW single point on a slab in our DFT code, with a search for lower electronic states, 2 runs (84 to 93 atoms): 70 to 122 s each on 16 vCPUs (AMD EPYC).", "RPBE single point on a slab in our DFT code, with a search for lower electronic states, 2 runs (84 to 93 atoms): 80 to 104 s each on 16 vCPUs (AMD EPYC).", "searches for saddles and their ends with a learned potential, and not DFT (93 atoms): 56 s on one shared H100.", "rev-vdW-DF2 force constants of an adsorbate by finite differences in our DFT code, 2 runs (93 atoms): 1,068 to 2,338 s each on 16 vCPUs (Intel Xeon)."]}